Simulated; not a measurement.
{"formula": "LaGeN2", "space_group": "C2/c", "property": "spin–orbit splittings at the band edges", "method": {"name": "r²SCAN with spin–orbit coupling", "program": "dft", "known_error": "In our tests on 11 semiconductors with no atom heavier than tellurium, r²SCAN's split-off energies were typically 5% under the measured ones (in Carrier and Wei, arXiv:cond-mat/0403409), while its gaps are usually too narrow, and its spin splittings have had only one test against measurement (Sakano et al., arXiv:1205.3005)."}, "notes": ["The bands, and so the gap, were made self-consistent with spin–orbit coupling, with no atom moved.", "The crystal has an inversion, which with time reversal keeps every level twofold, so no band's spins are split.", "Coordinates of k are in the reciprocal axes of the conventional cell.", "The remaining notes are on the crystal's structure and ground state.", "The gap in r²SCAN is typically 20 to 30% too narrow, by our tests."], "caution": "The crystal's structure or ground state is in some doubt; see the notes after the results.", "values": {"r²SCAN_gap_without_the_coupling_eV": 1.67, "r²SCAN_gap_with_the_coupling_eV": 1.67, "valence_top_at": "zone-boundary point k = (1, 0, 0)", "conduction_bottom_at": "zone-boundary point k = (1, 0, 0)", "valence_spin_splitting_meV": 0, "valence_spin_splitting_coefficient_α_eV_Å": 0, "conduction_spin_splitting_meV": 0, "conduction_spin_splitting_coefficient_α_eV_Å": 0}, "structure": {"cell": {"a": 13.992, "b": 6.973, "c": 12.274, "beta": 121.07}, "sites": [["La", "8f", 0.1391, 0.0663, 0.4662], ["La", "8f", 0.1464, 0.3971, 0.1579], ["Ge", "8f", 0.0924, 0.1504, 0.6988], ["Ge", "8f", 0.1009, 0.4487, 0.8853], ["N", "4e", 0, 0.3964, 0.25], ["N", "4e", 0, 0.9668, 0.25], ["N", "8f", 0.0218, 0.2956, 0.9399], ["N", "8f", 0.1917, 0.333, 0.832], ["N", "8f", 0.1909, 0.403, 0.5287]], "relaxed_in": "r²SCAN", "starting_structure": "a calculated one from the Alexandria database"}, "ground_state": {"method": "r²SCAN", "program": "dft", "energy_above_hull_meV_per_atom": 64, "magnetic_order": "none"}, "notes_on_the_results": {"notes": ["Without the coupling, neither edge is a threefold level that lies clear of the other bands, so no split-off energy is given.", "The remaining notes are on the crystal's structure and ground state.", "The crystal's relaxation moved far from the starting structure."]}, "run_times": {"this_property": ["r²SCAN+SOC single point with band energies (32 atoms, 24 k-points, with a search for the band edges over many further k-points): 58 s on 16 vCPUs (Intel Xeon)."]}}